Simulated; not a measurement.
{"formula": "HfO2", "space_group": "Pbca", "property": "elastic stiffness", "method": {"name": "r²SCAN, from the stresses under strains of about 1% with the atoms relaxed, at 0 K", "program": "dft", "known_error": "In our tests of r²SCAN on semiconductors and insulators without moments, the bulk modulus was typically 6% from the measured one (167 crystals), and the shear modulus 4%, mostly too high (57)."}, "notes": ["The constants are the independent ones, in Voigt's notation, with x along a and y in the plane of a and b.", "The first three moduli are a polycrystal's, as Hill's means of Reuss's and Voigt's bounds, and they give the sound speeds and the Debye temperature. The hydrostatic bulk modulus is a single crystal's, in the limit of zero pressure. The minimum conductivity is Cahill's estimate of what vibrations alone would carry in the same solid fully disordered, at high temperature, and isn't the crystal's.", "An elastically stable crystal can still have unstable vibrations.", "The values leave out spin–orbit coupling.", "The remaining notes are on the crystal's structure and ground state.", "The measured crystal that matches it was made under high pressure, and may be only metastable at normal pressure.", "A real form can lie above another if it is made at high pressure or temperature. DFT can also misrank two forms, as r²SCAN puts rutile above anatase, and hcp Co above bcc.", "The gap in r²SCAN is typically 20 to 30% too narrow, by our tests."], "structure": {"cell": {"a": 5.063, "b": 10.012, "c": 5.23}, "sites": [["Hf", "8c", 0.2453, 0.1155, 0.0351], ["O", "8c", 0.0023, 0.0229, 0.7385], ["O", "8c", 0.1275, 0.7102, 0.3742]], "relaxed_in": "r²SCAN", "starting_structure": "a measured one from the Crystallography Open Database"}, "values": {"bulk_modulus_GPa": 240, "shear_modulus_GPa": 124, "young_modulus_GPa": 317, "poisson_ratio": 0.28, "elastically_stable": true, "elastic_constants_GPa": {"C11": 409, "C12": 137, "C13": 141, "C22": 394, "C23": 173, "C33": 467, "C44": 138, "C55": 108, "C66": 106}, "density_g_per_cm3": 10.5, "hydrostatic_bulk_modulus_GPa": 239, "bulk_modulus_bounds_GPa": [239, 241], "shear_modulus_bounds_GPa": [122, 125], "universal_anisotropy_index": 0.11, "bulk_over_shear_modulus": 1.94, "young_moduli_along_x_y_z_GPa": [344, 310, 373], "linear_compressibilities_along_x_y_z_per_TPa": [1.56, 1.5, 1.11], "longitudinal_sound_speed_km_per_s": 6.2, "transverse_sound_speed_km_per_s": 3.42, "mean_sound_speed_km_per_s": 3.82, "debye_temperature_K": 510, "minimum_lattice_thermal_conductivity_W_per_m_K": 1.5}, "measured": ["The measured bulk modulus is 220 GPa, at room temperature, by x-ray diffraction under pressure (Ohtaka et al., Journal of the American Ceramic Society, 2001).", "A bulk modulus that is fitted to volumes under pressure depends on how fast the fit lets it rise with pressure, and can be off by several per cent. At room temperature it also tends to lie below its value at 0 K.", "Measured on HfO2 (P21/c): Debye temperature 484 K (polycrystal, from elastic constants, from sonic-resonance elastic moduli).", "Measured on HfO2 (phase not stated): Poisson's ratio 0.2.", "Measured on HfO2 (phase not stated): Poisson's ratio 0.25 (bulk value).", "Measured on HfO2 (monoclinic, P21/c): Young's modulus 246 GPa (ceramic, 298 K).", "Measured on HfO2 (P21/c): Young's modulus 283.6 GPa (powder, sonic resonance at room temperature).", "Measured on HfO2 (phase not stated): Young's modulus 220 GPa.", "Measured on HfO2 (phase not stated): density 10.2 g/cm³.", "Measured on HfO2 (P21/c): shear modulus 109.2 GPa (powder, sonic resonance at room temperature)."], "ground_state": {"method": "r²SCAN", "program": "dft", "energy_above_hull_meV_per_atom": 15, "magnetic_order": "none"}, "notes_on_the_results": {"notes": ["The remaining notes are on the crystal's structure and ground state.", "The crystal lies 15 meV per atom above another structure of this formula, a measured one (COD 1528988) in space group P2_1/c."]}, "run_times": {"this_property": ["r²SCAN relaxation in a fixed cell for the elastic constants, 7 runs (24 atoms, 64 k-points): from 9 s (1 step) to 23 s (4 steps) on 16 vCPUs (AMD EPYC), summing to 2.2 min."]}}